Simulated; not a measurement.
{"formula": "Sc3Pd4Al", "space_group": "I4/mmm", "property": "plasma frequency and Fermi velocity", "method": {"name": "r²SCAN", "program": "The DFT code and BoltzTraP2 26.3.1", "known_error": "In our tests on 28 metals, its plasma frequencies missed the measured ones by 13% in the median and were mostly too high, most of all in the magnets Fe and FeSn, at 1.7 and 2.6 times the measured."}, "notes": ["BoltzTraP2 interpolated the bands from 338 irreducible k-points. The sums over the Fermi surface are at 300 K, without spin–orbit coupling. The plasma frequency is Drude's, unscreened. All electrons are taken to have one mean free path λ, which isn't calculated. Correlations that make electrons heavier are left out."], "structure": {"cell": {"a": 4.569, "c": 12.984}, "sites": [["Sc", "2a", 0, 0, 0], ["Sc", "4e", 0, 0, 0.2562], ["Pd", "8g", 0, 0.5, 0.1208], ["Al", "2b", 0, 0, 0.5]], "relaxed_in": "r²SCAN", "starting_structure": "a calculated one from the Alexandria database"}, "values": {"plasma_frequency_eV": 4.95, "rms_fermi_velocity_1e5_m_per_s": 5.38, "resistivity_times_mean_free_path_1e-16_ohm_m2": 11.4, "lowest_plasma_frequency_eV": 4.8, "highest_plasma_frequency_eV": 5.02, "resistivity_times_mean_free_path_along_best_axis_1e-16_ohm_m2": 11.3, "resistivity_times_mean_free_path_along_worst_axis_1e-16_ohm_m2": 11.6}, "ground_state": {"method": "r²SCAN", "program": "dft", "energy_above_hull_meV_per_atom": 26, "magnetic_order": "none"}, "notes_on_the_results": {"notes": ["The plasma frequency is 5.02 eV in the ab plane and 4.80 along c, with a root mean square of 4.95. On their own k-mesh, these sums have 0.55 states per eV and atom at the Fermi level.", "The resistivity times λ is 11.3 × 10⁻¹⁶ Ω m² in the ab plane and 11.6 along c, with a harmonic mean of 11.4."]}, "run_times": {"this_property": ["r²SCAN single point with band energies, 2 runs (8 atoms, 400 k-points): 17 s (bands at 65 k-points) and 23 s (bands at 153 k-points) on 4 vCPUs (AMD EPYC).", "r²SCAN single point with band energies, 3 runs (8 atoms, 400 k-points): from 9 s (bands at 338 k-points) to 14 s (bands at 320 k-points) on 16 vCPUs (AMD EPYC), summing to 34 s.", "BoltzTraP2, band interpolation and Boltzmann transport, 3 runs (8 atoms, 5 bands): from 5 s (153 irreducible k-points) to 6 s (65 irreducible k-points) on 4 vCPUs (Intel Xeon), summing to 16 s.", "Together these used 13 vCPU-minutes."]}}